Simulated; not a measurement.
{"formula": "Ca2IrSi2", "space_group": "P4/mbm", "property": "relaxed structure and formation energy", "method": {"name": "r²SCAN", "program": "dft", "known_error": "On alloys and other crystals with few anions or none in our tests, it missed measured formation enthalpies by 0.05 eV per atom and volumes by 1.5% on average. Its competing phases and elements may have used any of our builds. Put on one zero, their energies agreed within 0.13 meV per atom in nine of ten, but about one magnetic run in fifty ended in another state."}, "notes": ["A learned potential took the relaxation's first steps, and DFT finished it. No distortion of lower symmetry was looked for, except any that an order of spins or orbitals brings, so the crystal may be unstable against one.", "The values with spin–orbit coupling rest on a further run, with no atom moved. All the others leave it out.", "The hull is built from a list of measured and predicted phases of these elements, in the same method. Most of those were relaxed by a learned potential and then loosely by DFT, which in a few left the potential's cell as it was.", "In our tests the cohesive energies of 22 transition metals missed by 0.4 eV per atom on average, and a compound carries its elements' errors in proportion.", "The states at the Fermi level are averaged over about 0.1 eV.", "The formation energy is relative to fcc Ca, fcc Ir and diamond Si."], "structure": {"cell": {"a": 6.473, "c": 4.623}, "sites": [["Ca", "4g", 0.179, 0.679, 0], ["Ir", "2b", 0, 0, 0.5], ["Si", "4h", 0.3665, 0.8665, 0.5]], "relaxed_in": "r²SCAN", "before_relaxation": {"source": "a calculated one from the Alexandria database", "space_group": "P4/mbm", "cell": {"a": 6.508, "c": 4.628}, "sites": [["Ca", "4g", 0.1785, 0.6785, 0], ["Ir", "2b", 0, 0, 0.5], ["Si", "4h", 0.3665, 0.8665, 0.5]]}}, "values": {"formation_energy_eV_per_atom": -0.696, "energy_above_hull_meV_per_atom": 102, "cohesive_energy_eV_per_atom": 4.82, "band_gap_eV": 0.0, "states_at_fermi_level_per_eV_per_atom": 0.31, "unenhanced_sommerfeld_coefficient_mJ_per_K2_per_mol_of_atoms": 0.74, "density_g_per_cm3": 5.63, "volume_Å3_per_atom": 19.37, "magnetic_order": "none", "formation_energy_with_spin_orbit_eV_per_atom": -0.691, "band_gap_with_spin_orbit_eV": 0.0, "states_at_fermi_level_with_spin_orbit_per_eV_per_atom": 0.32, "dimensions_of_bonding": 3, "is_polar": false, "nearest_neighbours_Å": {"Si–Si": 2.44, "Ir–Si": 2.52, "Ca–Si": 2.88}, "neighbours": {"Ca": "6 Si (2 at 2.88 and 4 at 3.09 Å), 5 Ca (1 at 3.28 and 4 at 3.36 Å) and 4 Ir at 3.32 Å", "Ir": "4 Si at 2.52 Å and 8 Ca at 3.32 Å", "Si": "1 Si at 2.44 Å, 2 Ir at 2.52 Å and 6 Ca (2 at 2.88 and 4 at 3.09 Å)"}, "lowest_mixture_of_other_formulas": [{"formula": "Ca3Ir4Si4", "space_group": "I-43m", "share_of_atoms": 0.55, "formation_energy_eV_per_atom": -0.969, "structure_is_from": "the Materials Project"}, {"formula": "CaSi", "space_group": "Cmcm", "share_of_atoms": 0.25, "formation_energy_eV_per_atom": -0.609, "structure_is_from": "the Materials Project"}, {"formula": "Ca5Si3", "space_group": "I4/mcm", "share_of_atoms": 0.2, "formation_energy_eV_per_atom": -0.564, "structure_is_from": "the Materials Project"}], "energy_above_that_mixture_meV_per_atom": 102}, "notes_on_the_results": {"notes": ["Another structure of this formula, one from OQMD in space group C2/m, lies 76 meV per atom below the crystal. That structure has a formation energy of −0.772 eV per atom and 20.5 Å³ per atom, and is listed with 10 atoms in its primitive cell. On its own mesh of k-points, that structure's gap is zero in r²SCAN.", "No lower state came from starting with parallel or opposed spins."]}, "run_times": {"relaxation_and_ground_state": ["The learned potential PET-MAD, first guess at the structure, which DFT may not use (10 atoms): 12 s on 4 vCPUs (Intel Xeon).", "r²SCAN single point, 8 runs (10 atoms): from 5 s (160 k-points, light settings) to 14 s (160 k-points, spin-polarised, light settings) on 4 vCPUs, summing to 67 s.", "r²SCAN single point, 4 runs (20 atoms, spin-polarised, light settings): from 5 s (100 k-points) to 16 s (96 k-points) on 16 vCPUs, summing to 50 s.", "r²SCAN relaxation (10 atoms, 200 k-points, 4 steps): 8 s on 4 vCPUs (AMD EPYC).", "r²SCAN single point with band energies (10 atoms, 216 k-points, bands at 128 k-points): 6 s on 16 vCPUs (AMD EPYC).", "r²SCAN single point with density of states (10 atoms, 175 k-points, 1,400-point k-mesh for the density of states): 4 s on 16 vCPUs (AMD EPYC).", "r²SCAN+SOC single point with density of states (10 atoms, 175 k-points, 1,400-point k-mesh for the density of states): 26 s on 16 vCPUs (Intel Xeon).", "Together these used 29 vCPU-minutes."]}}